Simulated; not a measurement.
{"material": "amorphous SiO₂/largely crystalline HfO₂ with an oxide layer of 50% In and 50% Th", "family": "dipole layers between amorphous silica and largely crystalline hafnia", "design": {"dopant": "Th", "codopant": "In", "share": 50}, "added_cations_1e14_per_cm2": {"In": 3.63, "Th": 3.63}, "method": "Learned potentials made this structure. NEP89 quenched the two films, and PET-MAD relaxed them, and then, with every mass set to 25 u, melted the middle of the stack at 5000 K, held it at 3200 K for 4.5 ps, cooled it to 1400 K in 9 ps and then to 100 K, and relaxed it. r²SCAN at 500 eV (PAW, Γ point, dipole correction) then relaxed it for up to 12 steps, towards 0.12 eV/Å. Atoms tagged 0 stayed where the potentials put them, and those tagged 2 moved as one body. The undoped stacks' and crystalline oxides' values were calculated beforehand in the DFT code, with the same PAW files. A threshold shift is the vacuum step of a blank, which is the same stack with a layer of HfO₂, less this stack's.", "check_against_measurements": "This method missed its check: for six elements, differences between mean shifts were 0.32 V off, where 0.25 was allowed and predicting no change gives 0.44. That supports a large change's direction, and not its size. The other quantities are unchecked. No measured shift was compared for In. No measured shift was compared for Th.", "limits": "There is no silicon channel, gate metal or fixed charge, and the layer was put at the interface by hand. The potentials have no explicit long-range electrostatics. PET-MAD's energies favour large dipoles more than r²SCAN's do, so it probably exaggerates differences between layers. The slab's free faces can set its gap. The melt's height is fixed by an assumed volume for each oxide, which the added thickness mostly repeats.", "note": "This is one small glass. Its step scatters from glass to glass by 0.6 to 1.2 V, depending on the layer, so only the mean of many is a prediction. A state's shares are as the DFT code divides it among the atoms, and another division would give other shares.", "zero_of_the_shifts": "The blank only adds HfO₂ to HfO₂, which should shift nothing, yet its vacuum step lies 0.26 ± 0.05 V from that of the stack with no layer, for an unknown cause. So the zero of these shifts is unsure by about that much, and those from the blank were mostly more negative than the measured ones. This layer's mean shift is negative from the blank and positive from the stack with no layer, so the calculation doesn't show which way it moves a threshold.", "threshold_shift_of_all_cells_V": {"mean": -0.2, "standard_error": 0.065, "cells": 126, "mean_from_the_stack_with_no_layer": 0.063}, "r2SCAN": {"vacuum_step_hafnia_less_silica_eV": -0.668, "slab_gap_eV": 3.536, "highest_filled_state_shares": {"O": 0.94, "Si": 0.0, "Hf": 0.05, "Th": 0.0, "In": 0.0}, "lowest_empty_state_shares": {"O": 0.57, "Si": 0.03, "Hf": 0.07, "Th": 0.06, "In": 0.26}, "threshold_shift_V": -0.954, "largest_force_left_eV_per_angstrom": 0.112, "dopants": {"In": {"effective_coordination_number": 4.74, "oxygen_bond_angstrom": 2.13, "share_of_its_oxygens_on_Si": 0.35, "share_of_its_oxygens_on_Hf": 0.76}, "Th": {"effective_coordination_number": 5.04, "oxygen_bond_angstrom": 2.314, "share_of_its_oxygens_on_Si": 0.47, "share_of_its_oxygens_on_Hf": 0.47}}, "Si_O_Si_bridges": 39, "oxygens_on_one_Si": 18, "O_O_bonds": 0}, "structure_from_the_learned_potentials": {"cell_angstrom": [10.5, 10.5, 29.0], "elements": "O Si O Si O O O Si Si Si Si O O O O O O O Si O O O O O O O O Si Si O O O Si Si Si Si O O O O O Si O Si Si O O Si O O O Si Si Si O O Si O O O O O O O O O O Si Si O O Si O O O O Hf O Hf O Hf O O O O O O O Hf O O O O Hf O Hf Hf Hf Hf Hf O O O O O O O O Hf Hf O O O O O O O O Hf Hf O O Hf O Hf O O Hf O Hf O Hf O O Hf O Hf O Hf Hf O Hf O O O O O Th O O O O Th O In O O In O Th Th O In O In O", "tags": "1110001101110111100011001101110100101100111100011110000000010000010000011221121111111212211212212211222212111121112221121222222221121121221211221111111111111111111111", "positions_angstrom": [[8.455, 6.762, 12.309], [2.49, 2.297, 12.495], [4.356, 6.085, 15.635], [8.991, 2.382, 6.301], [5.299, 9.043, 7.2], [9.316, 6.219, 5.215], [2.485, 1.604, 10.948], [9.568, 0.95, 10.985], [4.609, 7.704, 7.783], [0.538, 4.268, 13.706], [6.942, 2.017, 11.619], [7.94, 1.762, 16.929], [9.418, 9.768, 7.562], [7.086, 2.472, 10.046], [6.859, 5.65, 9.556], [2.188, 9.158, 11.083], [4.178, 5.257, 9.591], [3.86, 3.095, 8.088], [1.38, 1.75, 6.66], [6.755, 5.609, 5.207], [2.038, 9.792, 16.402], [4.879, 7.685, 9.423], [10.026, 8.776, 5.214], [5.055, 3.831, 5.948], [6.936, 8.647, 13.783], [8.754, 0.524, 9.663], [8.08, 2.36, 7.655], [5.424, 6.19, 10.111], [9.749, 6.175, 11.581], [0.272, 7.465, 11.803], [10.437, 7.407, 7.413], [6.517, 3.102, 12.722], [5.292, 5.45, 5.881], [2.692, 6.386, 6.232], [1.562, 2.258, 9.692], [8.342, 5.941, 8.841], [1.877, 4.919, 14.349], [9.486, 5.711, 9.998], [0.071, 2.704, 6.573], [8.96, 0.892, 5.596], [1.934, 3.838, 9.568], [9.115, 0.776, 16.462], [10.482, 4.962, 12.34], [0.633, 8.864, 11.09], [9.948, 10.167, 6.064], [8.339, 5.241, 7.4], [8.464, 3.611, 5.382], [7.642, 1.442, 8.908], [0.108, 2.053, 10.398], [4.406, 9.106, 13.096], [1.048, 2.771, 13.11], [4.161, 2.634, 6.566], [5.199, 0.071, 7.715], [8.218, 5.172, 5.781], [0.951, 0.298, 6.062], [2.693, 2.35, 5.894], [10.4, 7.28, 5.782], [2.547, 5.174, 7.325], [3.906, 0.121, 8.693], [0.053, 8.741, 9.614], [8.208, 7.57, 8.681], [5.4, 6.366, 7.248], [3.919, 6.022, 5.198], [6.625, 0.3, 8.423], [1.715, 1.569, 8.223], [8.454, 1.469, 12.043], [4.995, 1.237, 6.589], [9.597, 8.398, 8.412], [3.162, 4.442, 8.653], [3.12, 7.67, 7.126], [1.366, 6.71, 5.38], [5.586, 9.518, 14.166], [0.144, 2.794, 19.949], [1.857, 9.722, 23.798], [1.858, 6.224, 23.802], [5.098, 7.566, 17.945], [4.054, 4.506, 19.667], [1.855, 2.722, 23.799], [4.995, 2.345, 13.81], [0.166, 6.196, 20.155], [4.264, 1.104, 19.655], [2.468, 4.563, 18.004], [7.097, 5.676, 15.061], [3.054, 2.786, 19.873], [5.538, 2.778, 20.068], [4.262, 4.474, 21.789], [8.407, 9.818, 16.18], [9.512, 4.48, 21.788], [3.008, 7.973, 23.374], [10.213, 0.729, 17.731], [0.143, 9.751, 20.124], [9.515, 7.972, 21.789], [5.075, 9.654, 19.976], [3.004, 0.972, 23.371], [6.783, 0.975, 21.985], [1.394, 6.366, 18.446], [0.422, 9.722, 22.269], [5.673, 6.224, 22.273], [1.207, 9.662, 18.29], [9.187, 7.975, 19.694], [9.509, 0.979, 21.786], [1.537, 4.474, 21.984], [9.548, 9.726, 23.737], [9.546, 2.726, 23.738], [4.508, 3.334, 15.374], [9.55, 6.224, 23.744], [8.133, 6.302, 19.728], [2.472, 8.236, 18.761], [3.003, 4.55, 15.976], [9.201, 4.667, 19.581], [6.787, 4.475, 21.983], [5.519, 1.107, 18.047], [7.599, 4.588, 17.376], [2.492, 0.606, 18.817], [4.258, 0.974, 21.788], [7.109, 6.224, 23.802], [4.299, 9.725, 23.746], [10.003, 0.849, 15.091], [6.018, 5.998, 16.858], [8.254, 0.974, 23.37], [9.673, 7.156, 15.164], [4.299, 6.221, 23.742], [8.258, 7.973, 23.373], [1.542, 7.973, 21.983], [3.005, 4.472, 23.373], [7.106, 2.726, 23.8], [6.789, 7.972, 21.984], [5.669, 2.725, 22.272], [7.108, 9.722, 23.799], [8.998, 5.534, 16.088], [1.096, 9.09, 14.08], [5.67, 9.723, 22.273], [8.065, 9.651, 19.265], [1.916, 2.622, 16.343], [0.419, 2.724, 22.269], [7.508, 7.36, 17.106], [8.256, 4.474, 23.372], [1.533, 0.973, 21.982], [6.65, 2.871, 18.143], [0.421, 6.225, 22.273], [10.18, 5.127, 17.82], [4.197, 7.724, 19.727], [4.264, 7.979, 21.791], [4.296, 2.723, 23.741], [10.259, 10.143, 11.73], [1.937, 6.606, 16.482], [10.448, 7.967, 18.144], [2.816, 8.052, 15.125], [8.122, 2.855, 19.488], [5.742, 0.886, 11.594], [3.013, 1.136, 13.558], [9.872, 4.249, 14.829], [6.512, 9.372, 17.553], [3.71, 3.309, 12.531], [6.671, 6.527, 13.263], [2.857, 6.126, 19.899], [5.37, 6.142, 20.218], [1.551, 2.59, 18.41], [5.011, 8.986, 15.614], [4.162, 9.962, 10.887], [9.404, 8.964, 14.15], [5.16, 4.391, 17.942], [1.592, 0.94, 15.165], [5.406, 6.464, 11.682], [9.257, 1.021, 19.691], [5.852, 0.597, 14.359]]}, "structure_after_r2SCAN": {"cell_angstrom": [10.5, 10.5, 29.0], "elements": "O Si O Si O O O Si Si Si Si O O O O O O O Si O O O O O O O O Si Si O O O Si Si Si Si O O O O O Si O Si Si O O Si O O O Si Si Si O O Si O O O O O O O O O O Si Si O O Si O O O O Hf O Hf O Hf O O O O O O O Hf O O O O Hf O Hf Hf Hf Hf Hf O O O O O O O O Hf Hf O O O O O O O O Hf Hf O O Hf O Hf O O Hf O Hf O Hf O O Hf O Hf O Hf Hf O Hf O O O O O Th O O O O Th O In O O In O Th Th O In O In O", "tags": "1110001101110111100011001101110100101100111100011110000000010000010000011221121111111212211212212211222212111121112221121222222221121121221211221111111111111111111111", "positions_angstrom": [[8.489, 6.562, 12.262], [2.626, 2.243, 12.362], [4.544, 5.955, 15.303], [8.991, 2.382, 6.301], [5.299, 9.043, 7.2], [9.316, 6.219, 5.215], [2.555, 1.596, 10.817], [9.606, 0.929, 10.958], [4.609, 7.704, 7.783], [0.674, 4.158, 13.53], [7.032, 2.067, 11.58], [8.032, 1.738, 16.553], [9.418, 9.768, 7.562], [7.155, 2.508, 10.011], [6.863, 5.643, 9.543], [2.231, 9.092, 11.018], [4.176, 5.252, 9.574], [3.86, 3.095, 8.088], [1.38, 1.75, 6.66], [6.755, 5.609, 5.207], [2.108, 9.619, 16.095], [4.898, 7.668, 9.412], [10.026, 8.776, 5.214], [5.055, 3.831, 5.948], [7.025, 8.473, 13.635], [8.76, 0.5, 9.653], [8.08, 2.36, 7.655], [5.422, 6.174, 10.089], [9.8, 6.074, 11.508], [0.246, 7.423, 11.731], [10.437, 7.407, 7.413], [6.637, 3.158, 12.688], [5.292, 5.45, 5.881], [2.692, 6.386, 6.232], [1.564, 2.276, 9.664], [8.342, 5.941, 8.841], [2.022, 4.826, 14.114], [9.526, 5.661, 9.921], [0.071, 2.704, 6.573], [8.96, 0.892, 5.596], [1.917, 3.857, 9.55], [9.179, 0.698, 16.138], [10.63, 4.87, 12.17], [0.677, 8.83, 11.064], [9.948, 10.167, 6.064], [8.339, 5.241, 7.4], [8.464, 3.611, 5.382], [7.661, 1.432, 8.9], [0.126, 2.04, 10.367], [4.542, 9.012, 12.893], [1.174, 2.654, 12.97], [4.161, 2.634, 6.566], [5.199, 0.071, 7.715], [8.218, 5.172, 5.781], [0.951, 0.298, 6.062], [2.693, 2.35, 5.894], [10.4, 7.28, 5.782], [2.547, 5.174, 7.325], [3.906, 0.121, 8.693], [0.084, 8.735, 9.584], [8.208, 7.57, 8.681], [5.4, 6.366, 7.248], [3.919, 6.022, 5.198], [6.625, 0.3, 8.423], [1.715, 1.569, 8.223], [8.513, 1.476, 12.01], [4.995, 1.237, 6.589], [9.597, 8.398, 8.412], [3.162, 4.442, 8.653], [3.12, 7.67, 7.126], [1.366, 6.71, 5.38], [5.707, 9.389, 13.987], [0.185, 2.656, 19.613], [1.909, 9.581, 23.445], [1.91, 6.084, 23.449], [5.146, 7.465, 17.622], [4.098, 4.355, 19.344], [1.907, 2.581, 23.446], [5.135, 2.207, 13.657], [0.208, 6.067, 19.813], [4.312, 0.963, 19.318], [2.55, 4.4, 17.728], [7.245, 5.472, 14.942], [3.098, 2.627, 19.547], [5.581, 2.644, 19.72], [4.314, 4.334, 21.436], [8.464, 9.734, 15.932], [9.564, 4.339, 21.434], [3.06, 7.832, 23.021], [10.287, 0.63, 17.396], [0.21, 9.606, 19.776], [9.567, 7.831, 21.436], [5.141, 9.516, 19.623], [3.056, 0.832, 23.018], [6.835, 0.834, 21.632], [1.471, 6.22, 18.16], [0.474, 9.582, 21.916], [5.725, 6.083, 21.92], [1.262, 9.51, 17.964], [9.241, 7.811, 19.344], [9.56, 0.838, 21.433], [1.589, 4.334, 21.631], [9.6, 9.586, 23.384], [9.598, 2.586, 23.385], [4.644, 3.157, 15.224], [9.602, 6.083, 23.391], [8.188, 6.161, 19.472], [2.525, 8.098, 18.454], [3.151, 4.43, 15.745], [9.213, 4.509, 19.232], [6.839, 4.335, 21.63], [5.594, 0.971, 17.719], [7.75, 4.515, 17.305], [2.558, 0.456, 18.47], [4.31, 0.833, 21.435], [7.161, 6.083, 23.448], [4.351, 9.584, 23.393], [10.074, 0.705, 14.77], [6.148, 5.9, 16.683], [8.306, 0.834, 23.017], [9.859, 6.968, 14.984], [4.351, 6.081, 23.389], [8.31, 7.832, 23.02], [1.594, 7.833, 21.63], [3.056, 4.331, 23.02], [7.158, 2.585, 23.447], [6.841, 7.832, 21.631], [5.721, 2.584, 21.919], [7.16, 9.582, 23.446], [9.131, 5.372, 15.868], [1.189, 8.974, 13.796], [5.722, 9.582, 21.92], [8.134, 9.529, 18.974], [2.009, 2.489, 16.01], [0.471, 2.584, 21.916], [7.621, 7.281, 16.92], [8.308, 4.334, 23.019], [1.585, 0.833, 21.629], [6.708, 2.738, 17.834], [0.473, 6.084, 21.92], [10.316, 4.94, 17.532], [4.24, 7.588, 19.4], [4.316, 7.839, 21.438], [4.348, 2.583, 23.388], [10.299, 10.118, 11.676], [2.119, 6.422, 16.221], [10.524, 7.812, 17.793], [2.929, 7.869, 14.838], [8.155, 2.663, 19.189], [5.799, 0.977, 11.586], [3.161, 0.994, 13.303], [10.0, 4.085, 14.628], [6.557, 9.279, 17.296], [3.841, 3.248, 12.423], [6.684, 6.319, 13.199], [2.915, 5.988, 19.6], [5.425, 6.0, 19.852], [1.587, 2.442, 18.078], [5.055, 8.854, 15.388], [4.159, 10.044, 10.873], [9.484, 8.776, 13.99], [5.227, 4.267, 17.616], [1.662, 0.768, 14.88], [5.394, 6.37, 11.662], [9.31, 0.871, 19.36], [6.003, 0.456, 14.224]]}, "run_times": ["melt and quench of 2 cells with the learned potential PET-MAD, 64 runs (166 atoms): 2,127 to 7,478 s each on 4 vCPUs (AMD EPYC, Intel Xeon).", "r²SCAN relaxation, 128 runs (166 atoms): 109 to 1,569 s each on 16 vCPUs (AMD EPYC, Intel Xeon).", "HSE06 single point, 4 runs (166 atoms): 486 to 1,029 s each on 16 vCPUs (AMD EPYC, Intel Xeon)."]}